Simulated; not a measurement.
{"formula": "RhSbS", "space_group": "P2_13", "property": "Seebeck coefficient against doping and temperature", "of": {"carriers": "holes"}, "method": {"name": "Boltzmann equation at a constant relaxation time, on HSE06's bands with spin–orbit coupling, as our own script fitted them to its levels and r²SCAN's", "program": "Our DFT code and BoltzTraP2 26.3.1"}, "notes": ["BoltzTraP2 interpolated the bands from 252 k-points that symmetry leaves distinct, and misses further points near the edges by about 2 meV.", "Each mass is that of one parabolic band with as many holes and the same conductivity or Seebeck coefficient.", "While one sign of carrier conducts, the coefficient depends on how the relaxation time changes with energy, and not on its length. The second set of values has scattering in proportion to the density of states, which in doped crystals missed measurements by more, nearly always falling short, and sometimes had the wrong sign.", "Doping only moves the Fermi level in the static crystal's bands, which is crude at 10²¹ per cm³. Phonon drag and polarons are left out, and whether the crystal can be so doped or so heated isn't calculated."], "caution": "Some of these results are doubtful; see the notes after them.", "values": {"net_doping_per_cm3": [1e+18, 1e+19, 1e+20, 1e+21], "seebeck_coefficient_microvolt_per_K": {"300 K": [530, 334, 157, 55], "600 K": [640, 443, 253, 101], "900 K": [701, 505, 310, 136]}, "seebeck_coefficient_with_scattering_by_density_of_states_microvolt_per_K": {"300 K": [471, 276, 102, 8], "600 K": [562, 364, 174, 31], "900 K": [620, 423, 229, 63]}, "conductivity_over_relaxation_time_1e18_per_ohm_m_s": {"300 K": [0.071, 0.7, 6.8, 55], "600 K": [0.062, 0.62, 6.0, 48], "900 K": [0.052, 0.51, 5.0, 41]}, "undoped_seebeck_coefficient_microvolt_per_K": {"900 K": 469}, "undoped_seebeck_coefficient_with_scattering_by_density_of_states_microvolt_per_K": {"900 K": 698}, "undoped_conductivity_over_relaxation_time_1e18_per_ohm_m_s": {"900 K": 0.0035}, "undoped_carriers_of_each_sign_per_cm3": {"900 K": 5.2e+16}, "fermi_level_below_the_valence_band_top_eV": {"300 K": [-0.09, -0.03, 0.05, 0.21], "600 K": [-0.25, -0.13, 0.0, 0.18], "900 K": [-0.44, -0.26, -0.08, 0.15]}, "conductivity_mass_in_electron_masses": {"300 K": [0.4, 0.4, 0.42, 0.52], "600 K": [0.45, 0.46, 0.47, 0.59], "900 K": [0.55, 0.55, 0.56, 0.69]}, "seebeck_mass_in_electron_masses": {"300 K": [1.3, 1.3, 1.4, 1.9], "600 K": [1.6, 1.6, 1.6, 1.8], "900 K": [1.7, 1.7, 1.7, 1.8]}, "highest_power_factor_over_relaxation_time_1e10_W_per_m_K2_s": {"300 K": 20, "600 K": 54, "900 K": 79}, "doping_at_that_power_factor_per_cm3": {"300 K": 5e+20, "600 K": 5e+20, "900 K": 7e+20}, "seebeck_coefficient_at_that_power_factor_microvolt_per_K": {"300 K": 80, "600 K": 141, "900 K": 165}, "with_a_coefficient_of_at_least_100_microvolt_per_K": {"highest_power_factor_over_relaxation_time_1e10_W_per_m_K2_s": {"300 K": 19}, "doping_at_that_power_factor_per_cm3": {"300 K": 3e+20}, "seebeck_coefficient_at_that_power_factor_microvolt_per_K": {"300 K": 101}}, "gap_of_these_bands_eV": 1.43}, "structure": {"cell": {"a": 6.07}, "sites": [["Rh", "4a", 0.261, 0.261, 0.261], ["Sb", "4a", 0.6296, 0.6296, 0.6296], ["S", "4a", 0.8674, 0.8674, 0.8674]], "relaxed_in": "r²SCAN", "starting_structure": "a calculated one from the Materials Project"}, "ground_state": {"method": "r²SCAN", "program": "our DFT code", "energy_above_hull_meV_per_atom": 0, "magnetic_order": "none"}, "notes_on_the_results": {"notes": ["The bands are r²SCAN's, corrected by a fit to HSE06's own levels at 34 k-points. Near the edges the fit misses a point that is left out of it by about 8 meV, on average.", "The bands have a gap of 1.43 eV, against a gap of 1.05 eV in r²SCAN with spin–orbit coupling.", "Within 0.3 eV of their top, the valence bands have maxima at a point near k = (0.38, 0.35, 0) (12 valleys, with one spin) and at a point near k = (0.38, 0.35, 0) (12 valleys, with one spin, 0.13 eV lower). Here k is in the reciprocal axes of the conventional cell. Valleys with a barrier of under 15 meV between them count as one. Where the coupling parts the spins, a valley that is named for a point may lie beside it.", "The undoped values hang on the gap, and the coefficient above all on the assumption that electrons and holes have the same relaxation time. At 900 K they hold only for a perfect crystal, since a real one's defects can outnumber so few carriers. At 300 and 600 K the gap is too wide for the sums to give them.", "The highest power factor is sought among the dopings of 10¹⁷ to 10²¹ per cm³ that give the coefficient the carriers' own sign, and leave the Fermi level within 0.5 eV of the gap. At 300 K its coefficient is under 100 μV/K in size, so the carriers' own conduction of heat would leave a poor thermoelectric.", "The remaining notes are on the crystal's structure and ground state.", "Only estimates put some other structures of this formula higher, so one may still be lower. They rest partly on a stored DFT result in VASP's r²SCAN+D3, shifted by a fit to the scale of our DFT code's r²SCAN, and partly on a structure that a learned potential relaxed, and DFT didn't.", "Without spin–orbit coupling, a narrow gap in r²SCAN of a compound of Sb, Te, Hg or Tl can be too wide as well as too narrow."], "on_the_method": {"known_error": "In our only tests with gaps over 1 eV in r²SCAN, on three oxides and TiCoSb, whose gaps reach 2.2 eV, it fell short of all 14 measured coefficients, typically by a third."}}, "run_times": {"this_property": ["Our DFT code, r²SCAN+SOC single point with band energies, 6 runs (12 atoms, 54 k-points): from 16 s (bands at 22 k-points) to 49 s (bands at 66 k-points) on 16 vCPUs (AMD EPYC), summing to 3.4 min.", "Our DFT code, r²SCAN+SOC single point with band energies, 2 runs (12 atoms, 54 k-points): 25 s (bands at 2 k-points) and 26 s (bands at 4 k-points) on 4 vCPUs (AMD EPYC).", "Gaussian-process model of a hybrid's correction to the bands, 3 runs: 2 to 3 s each on 4 vCPUs, summing to 8 s.", "Our DFT code, HSE06+SOC single point with band energies, 3 runs (12 atoms, 3×3×3 k-mesh, light settings): from 4.5 min (bands at 9 k-points) to 5.7 min (bands at 12 k-points) on 16 vCPUs (AMD EPYC), summing to 16 min.", "BoltzTraP2, band interpolation and Boltzmann transport (12 atoms, 18 bands, 252 irreducible k-points): 18 s on 4 vCPUs (AMD EPYC).", "BoltzTraP2, band interpolation and search for valleys (12 atoms, 18 bands, 252 irreducible k-points): 13 s on 4 vCPUs (AMD EPYC).", "Together these used 5.2 vCPU-hours."]}}